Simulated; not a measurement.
{"formula": "LaW8O24", "space_group": "I4/mmm", "property": "orbital make-up of the electronic states", "method": {"name": "r²SCAN+U (U = 3 eV on W), with Löwdin's projections of the states", "program": "our DFT code", "known_error": "In our tests on eleven compounds of Cr to Ni, VASP's U, which acts on other orbitals than our DFT code's, gave the d states 1 to 9 points more of the valence edge, in one made the lowest empty state another band's, and moved the d states' centre up by up to 0.4 eV and the anion's p down by up to 0.6 in the five where those were compared, while another choice of orbitals often changes a share by 10 to 60% of itself."}, "notes": ["Our DFT code projects the states on free atoms' orbitals, made orthogonal by Löwdin's method, and our own script averages over energy, so counts and shares are approximate.", "A shell's centre is the mean energy of the middle 80% of its filled states, over all its element's atoms, and its marks are the means around their 10% and 90% points. Its count includes its share of the bonds, so a formally empty shell has one too.", "What a shell has below the lowest energy that is counted, as in the 2s bands of N, O and F, is left out, so its count can be short.", "Energies are from the Fermi level, and states are counted down to −12 eV. A shell may have gaps between its marks, so its centre is a mean and needn't be a level. Weight in a distant band can pull a mark far out, and the centre too.", "The U lowers the filled states of the shell that it acts on and raises the empty ones, so these figures depend on its size.", "Densities of states are of both spins, and are converged to about 5%, except beside narrow peaks and in dips. Those at the Fermi level are averaged over about 0.1 eV, so beside a steep edge they take in its tail.", "The rest of the states lies in shells that aren't named, such as most elements' outer s, or in no orbital, as between the atoms. Most metals' empty p shells aren't projected on, so their neighbours' counts and shares take in part of that weight.", "The d shell of La is wide enough to take in part of the neighbours' states, so its weight in the filled states and at the Fermi level can be too high.", "The f shell of La is empty in the free atom, so its count is mixed in from other states, and its weight in the filled states and at the Fermi level depends much on the projection.", "These states are calculated without spin–orbit coupling, which would split W 5d.", "The remaining notes are on the crystal's structure and ground state.", "r²SCAN+U can choose the wrong magnetic order, or give one to a crystal that really has none."], "caution": "The crystal's structure or ground state is in some doubt; see the notes after the results.", "structure": {"cell": {"a": 7.653, "c": 15.305}, "sites": [["La", "2a", 0, 0, 0], ["W", "16m", 0.2464, 0.2464, 0.3732], ["O", "8f", 0.25, 0.25, 0.25], ["O", "8h", 0.2433, 0.2433, 0], ["O", "16n", 0, 0.2445, 0.1225], ["O", "16n", 0, 0.2493, 0.375]], "relaxed_in": "r²SCAN+U (U = 3 eV on W)", "starting_structure": "a guess, made by putting other elements into another crystal's structure, and relaxing or resizing it with learned potentials"}, "values": {"filled_shells": {"La 5d": {"electrons_per_atom": 1.1, "centre_eV": -5.37, "lower_mark_eV": -7.7, "upper_mark_eV": -3.4}, "La 4f": {"electrons_per_atom": 0.2, "centre_eV": -4.05, "lower_mark_eV": -6.6, "upper_mark_eV": -2.3}, "W 5d": {"electrons_per_atom": 3.1, "centre_eV": -6.3, "lower_mark_eV": -8.8, "upper_mark_eV": -2.0}, "O 2p": {"electrons_per_atom": 4.8, "centre_eV": -4.97, "lower_mark_eV": -8.0, "upper_mark_eV": -2.9}}, "states_at_the_fermi_level_per_eV_per_atom": 0.13, "mean_states_per_eV_per_atom_in_ranges_from_the_fermi_level": {"−1.5 to 0 eV": 0.061, "−0.3 to 0 eV": 0.13, "0 to 0.3 eV": 0.16, "0 to 1.5 eV": 0.23}, "shares_at_the_fermi_level_percent": {"W 5d": 82, "O 2p": 16, "the rest": 1}, "states_at_the_fermi_level_per_eV_per_atom_of_its_element": {"La 5d": 0.018, "La 4f": 0.02, "W 5d": 0.45, "O 2p": 0.03}}, "ground_state": {"method": "r²SCAN+U", "program": "our DFT code", "energy_above_hull_meV_per_atom": 10, "magnetic_order": "antiferromagnetic", "kind_of_order_is_decided_in_this_method": false}, "notes_on_the_results": {"notes": ["Within 1.5 eV of the Fermi level the density of states, per eV and atom and averaged over about 0.1 eV, is highest (0.34) at the upper end of that range. Unaveraged, it is under 0.002, as in a gap or a very light band, from about −2.10 to −0.95 eV.", "The remaining notes are on the crystal's structure and ground state.", "The crystal's relaxation began in space group I-4 with 33 atoms in the primitive cell, and ended within 0.03 Å of the higher symmetry of space group I4/mmm.", "The magnetic order is undecided, since the lowest states are too close to rank with confidence.", "The ground state's Fermi level lies about 0.8 eV above a gap of about 1.3 eV, with 6 electrons between them for every 66 atoms.", "The crystal comes out as a metal with its U, which suits insulators: a U favours moments, and an order of charges or orbitals that would open a gap can be missed."]}, "run_times": {"this_property": ["Our DFT code, r²SCAN+U single point with density of states (66 atoms, 75 k-points, 405-point k-mesh for the density of states, spin-polarised): 17 min on 16 vCPUs (Intel Xeon)."]}}